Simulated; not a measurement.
{"formula": "C17H11NO", "space_group": "Pc", "property": "relaxed structure and formation energy", "method": {"name": "r²SCAN+rVV10", "program": "dft", "known_error": "On molecular and organic crystals with hydrogen in our tests, none with a Hubbard U, it put 14 formation energies 0.1 eV per atom below their measured enthalpies, and made volumes 5% too small, on average. Its competing phases and elements may have used any of our builds. Put on one zero, their energies agreed within 0.13 meV per atom in nine of ten, but about one magnetic run in fifty ended in another state."}, "notes": ["The hull is built from a list of measured and predicted phases of these elements, in the same method. Most of those were relaxed by a learned potential and then loosely by DFT, which in a few left the potential's cell as it was.", "The formation energy leaves out zero-point energy, which matters with so much hydrogen.", "The cohesive energy is relative to free atoms, and not to free molecules.", "An organic compound can lie far above the hull and still keep, since its bonds change only over high barriers.", "The groups are judged by their atoms' distances, and leave out bonds to metals.", "A label such as C1 counts that element's sites, in the structure's order.", "The formation energy is relative to graphite, H₂ molecules, O₂ molecules and N₂ molecules.", "Our list of phases has no other structure of this formula, so none was compared."], "caution": "Some of these results are doubtful; see the notes after them.", "structure": {"cell": {"a": 3.727, "b": 5.708, "c": 26.777, "beta": 91.3}, "sites": [["C", "2a", 0, -0.0113, 0], ["C", "2a", 0.0118, 0.06, 0.5507], ["C", "2a", 0.1049, 0.2626, 0.9285], ["C", "2a", 0.1274, 0.2034, 0.9821], ["C", "2a", 0.1488, 0.1031, 0.0847], ["C", "2a", 0.2707, 0.3646, 0.0166], ["C", "2a", 0.265, 0.4784, 0.9147], ["C", "2a", 0.2793, 0.3151, 0.0673], ["C", "2a", 0.6202, 0.0873, 0.7115], ["C", "2a", 0.6771, 0.2558, 0.6754], ["C", "2a", 0.7224, 0.0166, 0.8074], ["C", "2a", 0.7309, 0.1359, 0.7608], ["C", "2a", 0.8402, 0.4707, 0.6872], ["C", "2a", 0.8823, 0.1628, 0.8421], ["C", "2a", 0.8971, 0.3528, 0.7712], ["C", "2a", 0.9374, 0.1234, 0.8938], ["C", "2a", 0.9541, 0.4766, 0.2357], ["H", "2a", 0.0817, 0.312, 0.2454], ["H", "2a", 0.1514, 0.0639, 0.1244], ["H", "2a", 0.3736, 0.4691, 0.5036], ["H", "2a", 0.3887, 0.4434, 0.0934], ["H", "2a", 0.4925, 0.078, 0.202], ["H", "2a", 0.5911, 0.2212, 0.6371], ["H", "2a", 0.6143, 0.1539, 0.316], ["H", "2a", 0.8217, 0.0407, 0.4057], ["H", "2a", 0.8885, 0.1409, 0.4745], ["H", "2a", 0.8792, 0.4018, 0.1578], ["H", "2a", 0.9112, 0.2272, 0.5636], ["O", "2a", -0.0096, 0.3691, 0.8204], ["N", "2a", 0.4079, 0.3461, 0.4064]], "relaxed_in": "r²SCAN+rVV10", "before_relaxation": {"source": "a measured one from the Crystallography Open Database", "space_group": "Pc", "cell": {"a": 3.822, "b": 5.75, "c": 27.261, "beta": 94.18}, "sites": [["C", "2a", 0, 0.0002, 0], ["C", "2a", 0.0113, 0.0438, 0.5498], ["C", "2a", 0.1093, 0.2632, 0.9292], ["C", "2a", 0.1295, 0.2102, 0.9823], ["C", "2a", 0.153, 0.118, 0.0836], ["C", "2a", 0.2712, 0.3697, 0.0167], ["C", "2a", 0.2718, 0.4779, 0.9158], ["C", "2a", 0.2806, 0.3244, 0.0666], ["C", "2a", 0.6434, 0.0816, 0.7123], ["C", "2a", 0.7065, 0.2459, 0.677], ["C", "2a", 0.7387, 0.0155, 0.8078], ["C", "2a", 0.7522, 0.1305, 0.7616], ["C", "2a", 0.8711, 0.4568, 0.6892], ["C", "2a", 0.8952, 0.1592, 0.8423], ["C", "2a", 0.9187, 0.3434, 0.7722], ["C", "2a", 0.9444, 0.1245, 0.8944], ["C", "2a", 0.9813, 0.4906, 0.2375], ["H", "2a", 0.0915, 0.3506, 0.2459], ["H", "2a", 0.1612, 0.0871, 0.1171], ["H", "2a", 0.3613, 0.4906, 0.506], ["H", "2a", 0.3741, 0.4344, 0.0889], ["H", "2a", 0.5318, 0.0578, 0.2036], ["H", "2a", 0.6373, 0.215, 0.6442], ["H", "2a", 0.6416, 0.1298, 0.3133], ["H", "2a", 0.8501, 0.0122, 0.406], ["H", "2a", 0.9055, 0.1104, 0.4779], ["H", "2a", 0.9075, 0.4361, 0.1645], ["H", "2a", 0.9231, 0.1834, 0.5609], ["O", "2a", 0.008, 0.3619, 0.8217], ["N", "2a", 0.4123, 0.3514, 0.4081]]}}, "values": {"formation_energy_eV_per_atom": 0.018, "energy_above_hull_meV_per_atom": 239, "cohesive_energy_eV_per_atom": 5.46, "band_gap_eV": 1.82, "gap_is_direct": false, "least_direct_gap_eV": 1.87, "density_g_per_cm3": 1.43, "volume_Å3_per_atom": 9.49, "magnetic_order": "none", "covalent_groups_of_non_metals_per_formula_unit": {"C17H11NO": 1}, "dimensions_of_bonding": 0, "is_polar": true, "nearest_neighbours_Å": {"C–H": 1.08, "C–N": 1.16, "C–C": 1.36, "C–O": 1.36}, "neighbours": {"C1, C2, C5, C6, C8, C9, C10, C11, C13, C16 and C17": "1 H at 1.08 Å and 2 C at 1.36 to 1.42 Å (C–C–C 107 to 129°)", "C3, C4 and C12": "3 C at 1.36 to 1.47 Å", "C7": "1 N at 1.16 Å and 1 C at 1.42 Å (N–C–C 176°)", "C14 and C15": "2 C at 1.38 to 1.41 Å and 1 O at 1.36 to 1.38 Å", "H1, H2, H3, H4, H5, H6, H7, H8, H9, H10 and H11": "1 C at 1.08 Å", "O": "2 C at 1.36 and 1.38 Å (106° apart)", "N": "1 C at 1.16 Å"}, "lowest_mixture_of_other_formulas": [{"formula": "C", "share_of_atoms": 0.517}, {"formula": "CH4", "space_group": "I-43m", "share_of_atoms": 0.25, "formation_energy_eV_per_atom": -0.258, "structure_is_from": "the Materials Project"}, {"formula": "NH3·H2O", "space_group": "Pbca", "share_of_atoms": 0.233, "formation_energy_eV_per_atom": -0.675}], "energy_above_that_mixture_meV_per_atom": 239}, "measured": ["Measured at 150 K: a = 3.822 Å, b = 5.750 Å, c = 27.261 Å and β = 94.18° (Grolleau et al., ACS omega, 2018; COD 4516176). The relaxed volume is 4.7% smaller. In the measured cell, the relaxed fractional coordinates put every atom but H within 0.12 Å of its measured place, and every H within 0.27 Å. A measured place of H is often rough, above all where it was found with X-rays, which hardly see H and put it too near the atom that it is bonded to."], "notes_on_the_results": {"notes": ["DFT reaches this structure both by itself and after a learned potential has taken the relaxation's first steps. No distortion of lower symmetry was looked for, except any that an order of spins or orbitals brings, so the crystal may be unstable against one.", "The strongest bonds, judged by their lengths, form separate C₁₇H₁₁ON groups, and the shortest contact between those is H–H at 2.33 Å. Between atoms other than H it is C–N at 3.22 Å.", "No moments survive from a start with parallel spins.", "The band gap is indirect, from the zone-boundary point k = (0, 0.5, 0) to the zone-boundary point k = (0.5, 0.5, 0). The least direct gap lies at the zone-boundary point k = (0, 0.5, 0). Here k is in the reciprocal axes of the conventional cell.", "In our tests on crystals of molecules, so narrow a gap in r²SCAN+rVV10 was typically 25 to 40% narrower than HSE06's, which may itself be too narrow."]}, "run_times": {"relaxation_and_ground_state": ["The learned potential PET-MAD, first guess at the structure, which DFT may not use (60 atoms): 27 s on 4 vCPUs (Intel Xeon).", "r²SCAN+rVV10 single point, 2 runs (60 atoms, 20 k-points, spin-polarised): 13 to 28 s each on 16 vCPUs.", "r²SCAN+rVV10 relaxation, 5 runs (60 atoms): from 18 s (24 k-points, 2 steps) to 57 s (20 k-points, 15 steps) on 16 vCPUs (Intel Xeon), summing to 3.0 min.", "r²SCAN+rVV10 single point with band energies, 2 runs (60 atoms, 24 k-points): 11 s (bands at 22 k-points) and 16 s (bands at 52 k-points) on 16 vCPUs (AMD EPYC).", "Together these used 68 vCPU-minutes."]}}